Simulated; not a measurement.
{"material": "amorphous SiO₂/largely crystalline HfO₂ with an oxide layer of 75% Nb and 25% Dy", "family": "dipole layers between amorphous silica and largely crystalline hafnia", "design": {"dopant": "Dy", "codopant": "Nb", "share": 75}, "added_cations_1e14_per_cm2": {"Dy": 1.81, "Nb": 5.44}, "method": "Learned potentials made this structure. NEP89 quenched the two films, and PET-MAD relaxed them, and then, with every mass set to 25 u, melted the middle of the stack at 5000 K, held it at 3200 K for 4.5 ps, cooled it to 1400 K in 9 ps and then to 100 K, and relaxed it. r²SCAN in our DFT code at 500 eV (PAW, Γ point, dipole correction) then relaxed it for up to 12 steps, towards 0.12 eV/Å. Atoms tagged 0 stayed where the potentials put them, and those tagged 2 moved as one body. The undoped stacks' and crystalline oxides' values were calculated beforehand in our DFT code, with the same PAW files. A threshold shift is the vacuum step of a blank, which is the same stack with a layer of HfO₂, less this stack's. The learned potential is poor for open 4f shells, so it melted Y in place of Dy, and only the DFT relaxation tells the two apart. There Dy is trivalent, with its 4f electrons held in the core, so their levels are left out of the gap.", "check_against_measurements": "This method missed its check: for six elements, differences between mean shifts were 0.32 V off, where 0.25 was allowed and predicting no change gives 0.44. That supports a large change's direction, and not its size. The other quantities are unchecked. Measured with Dy alone, in other stacks: about −0.25 V from a 1 nm cap, of which an unknown share reached the interface (Van Elshocht et al., Journal of Vacuum Science and Technology B 27, 209, 2009). No measured shift was compared for Nb.", "limits": "There is no silicon channel, gate metal or fixed charge, and the layer was put at the interface by hand. The potentials have no explicit long-range electrostatics. PET-MAD's energies favour large dipoles more than r²SCAN's do, so it probably exaggerates differences between layers. The slab's free faces can set its gap. The melt's height is fixed by an assumed volume for each oxide, which the added thickness mostly repeats.", "note": "This is one small glass. Its step scatters from glass to glass by 0.6 to 1.2 V, depending on the layer, so only the mean of many is a prediction. A state's shares are as our DFT code divides it among the atoms, and another division would give other shares.", "caution": "Some of these results are doubtful; see the notes after them.", "zero_of_the_shifts": "The blank only adds HfO₂ to HfO₂, which should shift nothing, yet its vacuum step lies 0.26 ± 0.05 V from that of the stack with no layer, for an unknown cause. So the zero of these shifts is unsure by about that much, and those from the blank were mostly more negative than the measured ones. This layer's mean shift is negative from the blank and positive from the stack with no layer, so the calculation doesn't show which way it moves a threshold.", "threshold_shift_of_all_cells_V": {"mean": -0.151, "standard_error": 0.07, "cells": 128, "mean_from_the_stack_with_no_layer": 0.113}, "r2SCAN": {"vacuum_step_hafnia_less_silica_eV": -0.529, "slab_gap_eV": 3.431, "highest_filled_state_shares": {"O": 0.95, "Si": 0.0, "Hf": 0.05, "Dy": 0.0, "Nb": 0.0}, "lowest_empty_state_shares": {"O": 0.32, "Si": 0.01, "Hf": 0.03, "Dy": 0.01, "Nb": 0.63}, "threshold_shift_V": -1.079, "largest_force_left_eV_per_angstrom": 0.115, "dopants": {"Dy": {"effective_coordination_number": 4.65, "oxygen_bond_angstrom": 2.199, "share_of_its_oxygens_on_Si": 0.55, "share_of_its_oxygens_on_Hf": 0.36}, "Nb": {"effective_coordination_number": 4.39, "oxygen_bond_angstrom": 1.913, "share_of_its_oxygens_on_Si": 0.13, "share_of_its_oxygens_on_Hf": 0.87}}, "Si_O_Si_bridges": 44, "oxygens_on_one_Si": 8, "O_O_bonds": 0}, "structure_from_the_learned_potentials": {"cell_angstrom": [10.5, 10.5, 29.0], "elements": "O O O Si O Si O Si O O O Si Si O Si O Si O O Si O O O Si Si O O O Si Si O Si O Si O Si O Si O Si O O Si O Si O O O O Si O O O O O O O O O O Si O Si O Si O O O O O Si O Hf Hf O Hf O O O O O O Hf O Hf Hf O Hf O Hf O O O O O Hf Hf Hf O O Hf O Hf O O O O Hf Hf O O O Hf O O O Hf O O Hf O O O Hf O O O O O O Hf O Hf O O O Hf O O Hf O O Hf O Dy O Nb Nb O O O O O O O O O O Nb Nb Nb O O O O Nb O O O Dy", "tags": "11101001101000111110100100000011100101010110010010110101001111001000111022211212212212111122111211121212112121212212112221222121211121221212122111111111111111111111111111", "positions_angstrom": [[2.539, 5.831, 9.689], [5.026, 1.449, 12.138], [4.75, 0.257, 9.654], [3.048, 6.274, 8.24], [5.477, 5.832, 9.768], [3.704, 4.766, 5.774], [3.866, 1.414, 7.285], [4.882, 0.138, 11.27], [10.415, 7.327, 11.428], [5.513, 8.206, 5.16], [5.991, 3.301, 10.32], [8.765, 9.824, 6.092], [5.03, 0.634, 8.102], [2.208, 0.648, 5.336], [1.998, 0.15, 11.528], [5.985, 9.539, 11.727], [5.65, 7.163, 8.812], [8.575, 9.276, 11.196], [8.22, 1.761, 9.711], [8.962, 6.721, 6.284], [5.287, 7.138, 13.649], [8.94, 5.704, 7.563], [10.147, 10.12, 5.248], [0.839, 6.45, 12.47], [7.987, 1.631, 8.079], [7.657, 6.452, 5.313], [0.04, 3.918, 8.72], [5.44, 9.821, 7.21], [5.764, 9.775, 5.603], [8.961, 4.293, 8.36], [3.457, 9.892, 11.83], [7.134, 8.558, 11.137], [0.296, 1.402, 8.733], [3.611, 1.467, 5.684], [2.461, 5.691, 5.171], [6.55, 6.354, 13.129], [8.666, 0.412, 7.282], [7.596, 3.027, 10.532], [1.766, 6.825, 7.418], [0.846, 10.374, 8.836], [6.324, 6.992, 7.357], [8.216, 4.367, 9.798], [2.368, 4.601, 10.684], [6.371, 1.542, 8.152], [6.106, 6.777, 5.752], [2.122, 1.566, 12.319], [8.414, 3.063, 7.43], [5.112, 5.533, 5.348], [2.059, 0.141, 9.894], [1.471, 6.856, 5.809], [6.588, 8.182, 9.641], [10.422, 9.222, 9.483], [4.819, 0.511, 5.008], [0.053, 6.205, 13.847], [8.879, 8.308, 6.688], [3.82, 4.365, 11.43], [3.632, 4.993, 7.395], [3.628, 3.132, 5.362], [2.255, 7.109, 12.703], [10.423, 2.569, 11.135], [10.139, 8.872, 11.042], [7.332, 7.239, 12.025], [1.202, 9.896, 5.754], [1.726, 8.403, 5.275], [5.355, 4.671, 10.879], [1.096, 9.805, 7.359], [4.09, 7.516, 8.438], [7.354, 10.024, 5.276], [9.249, 7.522, 15.99], [2.106, 3.19, 9.935], [0.569, 2.716, 9.647], [10.402, 6.494, 5.542], [4.064, 9.264, 23.558], [9.32, 9.259, 23.57], [5.21, 0.511, 23.992], [0.535, 9.764, 19.127], [4.204, 6.411, 19.647], [0.284, 2.259, 22.174], [7.858, 1.833, 14.782], [5.536, 5.763, 22.173], [5.206, 4.014, 23.987], [9.344, 8.685, 18.543], [4.06, 5.76, 23.558], [8.066, 2.259, 21.987], [3.492, 8.277, 19.973], [1.401, 0.511, 22.456], [6.85, 9.384, 18.12], [9.425, 5.615, 15.332], [1.435, 4.006, 20.303], [7.782, 5.529, 19.718], [0.287, 9.261, 22.175], [8.061, 5.763, 21.987], [1.547, 0.614, 20.277], [7.148, 7.465, 20.29], [1.919, 3.601, 14.085], [1.396, 7.51, 22.452], [9.556, 2.225, 15.993], [2.438, 2.361, 19.873], [4.983, 6.876, 16.445], [2.77, 0.516, 23.931], [6.226, 3.714, 16.937], [10.463, 7.505, 23.985], [0.122, 4.298, 18.608], [5.206, 7.511, 23.989], [4.415, 10.073, 19.867], [9.56, 3.77, 14.075], [8.024, 0.511, 23.949], [2.228, 3.556, 16.238], [4.061, 2.26, 23.56], [3.678, 8.225, 18.025], [2.809, 5.757, 21.969], [6.854, 0.593, 20.294], [1.397, 4.009, 22.453], [2.815, 9.272, 21.97], [1.81, 2.9, 18.081], [5.541, 9.264, 22.179], [7.925, 9.315, 19.85], [3.959, 9.52, 15.392], [2.766, 4.012, 23.926], [9.318, 2.257, 23.57], [0.281, 5.758, 22.17], [6.362, 5.238, 18.152], [8.021, 7.512, 23.944], [6.652, 4.012, 22.469], [10.463, 4.008, 23.988], [9.24, 0.18, 16.437], [2.814, 2.259, 21.969], [6.819, 2.196, 18.16], [2.767, 7.513, 23.921], [0.205, 4.311, 16.378], [5.214, 8.883, 16.747], [7.818, 2.903, 12.121], [9.315, 5.757, 23.569], [9.36, 0.385, 19.825], [8.02, 4.01, 23.943], [8.07, 9.269, 21.988], [8.288, 2.288, 19.779], [10.467, 0.508, 23.99], [9.314, 3.99, 20.134], [6.656, 0.512, 22.473], [4.341, 2.408, 19.364], [5.54, 2.261, 22.18], [6.651, 7.512, 22.47], [1.503, 8.186, 19.991], [3.921, 2.704, 13.431], [6.872, 3.838, 20.372], [4.048, 6.001, 17.81], [2.361, 0.273, 15.857], [2.269, 5.542, 17.463], [5.745, 3.498, 14.698], [1.017, 1.802, 15.982], [4.732, 0.382, 17.324], [6.924, 9.007, 15.625], [9.514, 2.61, 18.046], [9.26, 5.748, 18.364], [6.089, 4.994, 12.288], [7.632, 5.637, 14.133], [4.224, 4.141, 16.889], [7.493, 3.39, 13.953], [5.336, 0.916, 18.954], [8.44, 9.054, 16.679], [1.166, 4.956, 11.734], [8.042, 4.015, 16.035], [10.268, 1.378, 13.807], [1.554, 10.108, 17.494], [0.466, 2.745, 13.007], [0.671, 9.803, 11.908], [1.733, 9.929, 14.449], [3.412, 1.893, 15.429], [3.597, 8.416, 13.561]]}, "structure_after_r2SCAN": {"cell_angstrom": [10.5, 10.5, 29.0], "elements": "O O O Si O Si O Si O O O Si Si O Si O Si O O Si O O O Si Si O O O Si Si O Si O Si O Si O Si O Si O O Si O Si O O O O Si O O O O O O O O O O Si O Si O Si O O O O O Si O Hf Hf O Hf O O O O O O Hf O Hf Hf O Hf O Hf O O O O O Hf Hf Hf O O Hf O Hf O O O O Hf Hf O O O Hf O O O Hf O O Hf O O O Hf O O O O O O Hf O Hf O O O Hf O O Hf O O Hf O Dy O Nb Nb O O O O O O O O O O Nb Nb Nb O O O O Nb O O O Dy", "tags": "11101001101000111110100100000011100101010110010010110101001111001000111022211212212212111122111211121212112121212212112221222121211121221212122111111111111111111111111111", "positions_angstrom": [[2.542, 5.819, 9.686], [5.094, 1.337, 12.123], [4.773, 0.205, 9.64], [3.048, 6.274, 8.24], [5.459, 5.776, 9.734], [3.704, 4.766, 5.774], [3.866, 1.414, 7.285], [4.903, 0.042, 11.248], [10.426, 7.26, 11.41], [5.513, 8.206, 5.16], [5.994, 3.236, 10.257], [8.765, 9.824, 6.092], [5.03, 0.634, 8.102], [2.208, 0.648, 5.336], [2.014, 0.081, 11.488], [5.945, 9.386, 11.738], [5.647, 7.128, 8.813], [8.574, 9.195, 11.225], [8.244, 1.729, 9.693], [8.962, 6.721, 6.284], [5.313, 6.938, 13.634], [8.94, 5.704, 7.563], [10.147, 10.12, 5.248], [0.836, 6.351, 12.445], [7.987, 1.631, 8.079], [7.657, 6.452, 5.313], [0.04, 3.918, 8.72], [5.44, 9.821, 7.21], [5.764, 9.775, 5.603], [8.961, 4.293, 8.36], [3.466, 9.815, 11.761], [7.149, 8.448, 11.168], [0.304, 1.389, 8.692], [3.611, 1.467, 5.684], [2.461, 5.691, 5.171], [6.601, 6.189, 13.123], [8.666, 0.412, 7.282], [7.596, 2.986, 10.5], [1.766, 6.825, 7.418], [0.82, 10.354, 8.831], [6.324, 6.992, 7.357], [8.217, 4.343, 9.8], [2.383, 4.556, 10.644], [6.371, 1.542, 8.152], [6.106, 6.777, 5.752], [2.182, 1.503, 12.248], [8.414, 3.063, 7.43], [5.112, 5.533, 5.348], [2.057, 0.095, 9.858], [1.471, 6.856, 5.809], [6.611, 8.103, 9.659], [10.39, 9.2, 9.472], [4.819, 0.511, 5.008], [0.064, 6.054, 13.812], [8.879, 8.308, 6.688], [3.833, 4.304, 11.383], [3.632, 4.993, 7.395], [3.628, 3.132, 5.362], [2.261, 7.0, 12.652], [10.464, 2.496, 11.093], [10.14, 8.808, 11.031], [7.364, 7.125, 12.041], [1.202, 9.896, 5.754], [1.726, 8.403, 5.275], [5.364, 4.601, 10.834], [1.096, 9.805, 7.359], [4.09, 7.516, 8.438], [7.354, 10.024, 5.276], [9.289, 7.275, 15.935], [2.132, 3.164, 9.858], [0.589, 2.695, 9.608], [10.402, 6.494, 5.542], [4.066, 8.869, 23.457], [9.323, 8.864, 23.469], [5.213, 0.116, 23.891], [0.563, 9.464, 18.951], [4.2, 6.084, 19.56], [0.287, 1.864, 22.072], [7.952, 1.613, 14.694], [5.538, 5.368, 22.072], [5.209, 3.618, 23.886], [9.366, 8.364, 18.432], [4.062, 5.365, 23.456], [8.069, 1.864, 21.886], [3.499, 7.954, 19.849], [1.404, 0.116, 22.354], [6.886, 9.073, 18.006], [9.477, 5.375, 15.312], [1.434, 3.618, 20.225], [7.79, 5.16, 19.66], [0.29, 8.866, 22.074], [8.064, 5.367, 21.885], [1.551, 0.259, 20.162], [7.168, 7.099, 20.183], [1.976, 3.469, 14.048], [1.399, 7.114, 22.35], [9.65, 1.937, 15.934], [2.467, 1.998, 19.777], [5.21, 6.563, 16.373], [2.773, 0.12, 23.829], [6.286, 3.391, 16.858], [10.466, 7.11, 23.884], [0.116, 3.934, 18.563], [5.208, 7.116, 23.887], [4.407, 9.764, 19.767], [9.608, 3.63, 13.983], [8.027, 0.116, 23.847], [2.299, 3.358, 16.195], [4.063, 1.865, 23.458], [3.79, 7.886, 17.907], [2.812, 5.362, 21.867], [6.862, 0.214, 20.19], [1.4, 3.614, 22.351], [2.818, 8.877, 21.869], [1.876, 2.635, 18.001], [5.544, 8.869, 22.077], [7.952, 8.949, 19.752], [4.005, 9.216, 15.304], [2.769, 3.617, 23.825], [9.321, 1.861, 23.468], [0.284, 5.363, 22.068], [6.368, 4.894, 18.096], [8.024, 7.116, 23.842], [6.654, 3.616, 22.368], [10.466, 3.613, 23.886], [9.329, -0.084, 16.362], [2.816, 1.864, 21.868], [6.858, 1.848, 18.052], [2.77, 7.118, 23.819], [0.244, 4.036, 16.341], [5.291, 8.572, 16.616], [7.841, 2.794, 12.067], [9.318, 5.362, 23.468], [9.369, 0.033, 19.731], [8.023, 3.615, 23.842], [8.073, 8.874, 21.886], [8.304, 1.91, 19.699], [10.47, 0.113, 23.889], [9.317, 3.609, 20.07], [6.658, 0.117, 22.371], [4.374, 2.076, 19.288], [5.543, 1.866, 22.078], [6.653, 7.117, 22.369], [1.521, 7.893, 19.79], [3.991, 2.622, 13.396], [6.874, 3.454, 20.272], [4.189, 5.715, 17.701], [2.472, 0.055, 15.75], [2.418, 5.31, 17.208], [5.824, 3.286, 14.639], [1.104, 1.559, 15.9], [4.726, 0.076, 17.222], [6.991, 8.79, 15.485], [9.566, 2.25, 17.975], [9.267, 5.4, 18.31], [6.124, 4.875, 12.23], [7.669, 5.445, 14.115], [4.312, 3.828, 16.806], [7.578, 3.195, 13.913], [5.355, 0.585, 18.852], [8.475, 8.806, 16.582], [1.175, 4.866, 11.694], [8.108, 3.766, 15.985], [10.347, 1.242, 13.73], [1.633, 9.836, 17.359], [0.525, 2.639, 12.961], [0.686, 9.743, 11.868], [1.851, 9.794, 14.294], [3.5, 1.678, 15.304], [3.685, 8.274, 13.409]]}, "notes_on_the_results": {"known_limit": "Where our DFT code holds a lanthanide's 4f shell in the core, it uses pslibrary's PAW files with an added f projector. That projector was set by agreement with VASP, so a repeat in VASP isn't wholly independent. "}, "run_times": ["melt and quench of 2 cells with the learned potential PET-MAD, 64 runs (170 atoms): 2,602 to 6,623 s each on 4 vCPUs (AMD EPYC, Intel Xeon).", "r²SCAN relaxation in our DFT code, 128 runs (170 atoms): 112 to 731 s each on 16 vCPUs (AMD EPYC, Intel Xeon).", "HSE06 single point in our DFT code, 4 runs (170 atoms): 587 to 910 s each on 16 vCPUs (AMD EPYC, Intel Xeon)."]}